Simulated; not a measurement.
{"formula": "Y4RuIn2", "space_group": "C2/m", "property": "orbital make-up of the electronic states", "method": {"name": "r²SCAN, with Löwdin's projections of the states", "program": "our DFT code", "known_error": "In our tests on 61 crystals, our DFT code and VASP agreed within 0.05 eV on a centre and 1 point on a share nine times in ten, but another choice of orbitals often changes a share by 10 to 60% of itself, and typically moves a centre by 0.1 eV, or by 0.3 for an early metal's d and 0.7 for a metal's p."}, "notes": ["Our DFT code projects the states on free atoms' orbitals, made orthogonal by Löwdin's method, and our own script averages over energy, so counts and shares are approximate.", "A shell's centre is the mean energy of the middle 80% of its filled states, over all its element's atoms, and its marks are the means around their 10% and 90% points. Its count includes its share of the bonds, so a formally empty shell has one too.", "Energies are from the Fermi level, and states are counted down to −12 eV, or −17 for Y 4d, In 5s and In 5p. A shell may have gaps between its marks, so its centre is a mean and needn't be a level. Weight in a distant band can pull a mark far out, and the centre too.", "Densities of states are of both spins, and are converged to about 5%, except beside narrow peaks and in dips. Those at the Fermi level are averaged over about 0.1 eV, so beside a steep edge they take in its tail.", "The rest of the states lies in shells that aren't named, such as most elements' outer s, or in no orbital, as between the atoms. Most metals' empty p shells aren't projected on, so their neighbours' counts and shares take in part of that weight.", "The d shell of Y is wide enough to take in part of the neighbours' states, so its weight in the filled states and at the Fermi level can be too high.", "These states are calculated without spin–orbit coupling, which would split In 5p."], "values": {"filled_shells": {"Y 4d": {"electrons_per_atom": 1.9, "centre_eV": -1.56, "lower_mark_eV": -4.0, "upper_mark_eV": -0.2}, "Ru 4d": {"electrons_per_atom": 7.5, "centre_eV": -2.0, "lower_mark_eV": -2.6, "upper_mark_eV": -1.2}, "In 5s": {"electrons_per_atom": 1.2, "centre_eV": -5.69, "lower_mark_eV": -6.9, "upper_mark_eV": -2.7}, "In 5p": {"electrons_per_atom": 2.5, "centre_eV": -1.7, "lower_mark_eV": -3.9, "upper_mark_eV": -0.4}}, "states_at_the_fermi_level_per_eV_per_atom": 0.79, "mean_states_per_eV_per_atom_in_ranges_from_the_fermi_level": {"−1.5 to 0 eV": 0.8, "−0.3 to 0 eV": 0.73, "0 to 0.3 eV": 0.84, "0 to 1.5 eV": 0.68}, "shares_at_the_fermi_level_percent": {"Y 4d": 65, "In 5p": 16, "Ru 4d": 5, "In 5s": 1, "the rest": 13}, "states_at_the_fermi_level_per_eV_per_atom_of_its_element": {"Y 4d": 0.89, "Ru 4d": 0.26, "In 5s": 0.037, "In 5p": 0.45}}, "structure": {"cell": {"a": 11.268, "b": 4.705, "c": 8.707, "beta": 125.39}, "sites": [["Y", "4i", 0.0717, 0, 0.355], ["Y", "4i", 0.3304, 0, 0.9401], ["Ru", "2a", 0, 0, 0], ["In", "4i", 0.3446, 0, 0.3275]], "relaxed_in": "r²SCAN", "starting_structure": "a calculated one from the Alexandria database"}, "ground_state": {"method": "r²SCAN", "program": "our DFT code", "energy_above_hull_meV_per_atom": 48, "magnetic_order": "none"}, "notes_on_the_results": {"notes": ["Within 1.5 eV of the Fermi level the density of states, per eV and atom and averaged over about 0.1 eV, is highest (1.13) at the upper end of that range. Within 1.5 eV of the Fermi level it is lowest (0.32) at +0.75 eV."]}, "run_times": {"this_property": ["Our DFT code, r²SCAN single point with density of states (7 atoms, 9×9×9 k-mesh, 16×16×16 k-mesh for the density of states): 81 s on 16 vCPUs (AMD EPYC)."]}}